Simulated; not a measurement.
{"formula": "Mg2MnAsO6", "space_group": "P1", "property": "electric field gradients and quadrupole couplings", "method": {"name": "r²SCAN+U (U = 1.7 eV on Mn)", "program": "dft", "known_error": "In our tests on 74 crystals, none a known magnet or with a U, 83 quadrupole couplings lay typically 10% from the measured ones, but small ones can be far off, and in four salts with nearly degenerate d orbitals Fe's Mössbauer splittings were mostly 1.6 to 3 times too large."}, "notes": ["The gradients are for atoms at rest. Vzz is the tensor's principal value of largest size. A coupling is the size of eQVzz/h, for the isotope's tabulated quadrupole moment Q (Stone, IAEA, INDC(NDS)-0833, 2021). A site's number counts its element's sites in the structure's order.", "The gradients are those of the magnetic state, whose order, uneven filling of the orbitals or slight distortion can give a site a gradient or an asymmetry that the structure's symmetry forbids. Where it makes a site's atoms differ, the largest is given. An NQR line leaves out the hyperfine field of that order, which would split it.", "The remaining notes are on the crystal's structure and ground state.", "In our tests on oxides, the gap in r²SCAN with a U missed measured ones by 0.5 eV on average, and was about as often too wide as too narrow.", "r²SCAN+U can choose the wrong magnetic order, or give one to a crystal that really has none."], "caution": "The crystal's structure or ground state is in some doubt; see the notes after the results.", "values": {"sites": {"Mg1": {"Vzz_1e21_V_per_m2": 1.22, "asymmetry": 0.63, "isotope": "25Mg", "quadrupole_coupling_size_MHz": 5.89, "highest_NQR_line_MHz": 1.66}, "Mg2": {"Vzz_1e21_V_per_m2": 1.48, "asymmetry": 0.07, "isotope": "25Mg", "quadrupole_coupling_size_MHz": 7.11, "highest_NQR_line_MHz": 2.13}, "Mn": {"Vzz_1e21_V_per_m2": -4.42, "asymmetry": 0.13, "isotope": "55Mn", "quadrupole_coupling_size_MHz": 35.3, "highest_NQR_line_MHz": 10.5}, "As": {"Vzz_1e21_V_per_m2": -8.36, "asymmetry": 0.07, "Vzz_axis": "towards a neighbouring O", "isotope": "75As", "quadrupole_coupling_size_MHz": 62.9, "highest_NQR_line_MHz": 31.5}, "O1": {"Vzz_1e21_V_per_m2": 11.5, "asymmetry": 0.29, "isotope": "17O", "quadrupole_coupling_size_MHz": 7.11, "highest_NQR_line_MHz": 2.1}, "O2": {"Vzz_1e21_V_per_m2": 9.81, "asymmetry": 0.46, "isotope": "17O", "quadrupole_coupling_size_MHz": 6.07, "highest_NQR_line_MHz": 1.75}, "O3": {"Vzz_1e21_V_per_m2": 11.9, "asymmetry": 0.37, "isotope": "17O", "quadrupole_coupling_size_MHz": 7.38, "highest_NQR_line_MHz": 2.16}, "O4": {"Vzz_1e21_V_per_m2": 9.96, "asymmetry": 0.34, "isotope": "17O", "quadrupole_coupling_size_MHz": 6.16, "highest_NQR_line_MHz": 1.81}, "O5": {"Vzz_1e21_V_per_m2": 13.1, "asymmetry": 0.2, "isotope": "17O", "quadrupole_coupling_size_MHz": 8.12, "highest_NQR_line_MHz": 2.42}, "O6": {"Vzz_1e21_V_per_m2": 12.1, "asymmetry": 0.19, "isotope": "17O", "quadrupole_coupling_size_MHz": 7.49, "highest_NQR_line_MHz": 2.23}}}, "structure": {"cell": {"a": 4.936, "b": 5.054, "c": 5.236, "alpha": 62.54, "beta": 89.83, "gamma": 61.69}, "sites": [["Mg", "1a", 0, 0, 0], ["Mg", "1a", 0.4881, 0.0138, 0.4838], ["Mn", "1a", 0.2749, 0.4451, 0.8553], ["As", "1a", 0.7862, 0.4241, 0.3743], ["O", "1a", 0.0536, 0.2727, 0.1611], ["O", "1a", 0.1624, 0.2637, 0.6544], ["O", "1a", 0.424, 0.5209, 0.1594], ["O", "1a", 0.5695, 0.5253, 0.65], ["O", "1a", 0.697, 0.8619, 0.1847], ["O", "1a", 0.8845, 0.973, 0.6316]], "relaxed_in": "r²SCAN+U (U = 1.7 eV on Mn)", "starting_structure": "a calculated one from the Alexandria database"}, "ground_state": {"method": "r²SCAN+U", "program": "dft", "energy_above_hull_meV_per_atom": 92, "magnetic_order": "antiferromagnetic"}, "notes_on_the_results": {"notes": ["By Löwdin's projections, As's p orbital along the axis of Vzz holds 0.68 electrons, and the two across it 0.68 each on average. These counts move charge from anions to cations, so they compare only between sites with like neighbours, and to about 0.03 electron. In our tests an imbalance of under 0.2 electron followed the gradient poorly.", "The remaining notes are on the crystal's structure and ground state.", "The electrons with a U may settle in several states, and this is the lowest that a search found in this cell."]}, "run_times": {"this_property": ["r²SCAN+U single point with electric field gradients (20 atoms, 192 k-points, spin-polarised): 31 s on 16 vCPUs (AMD EPYC).", "r²SCAN+U single point (20 atoms, 192 k-points, spin-polarised): 45 s on 16 vCPUs (AMD EPYC).", "Together these used 20 vCPU-minutes."]}}